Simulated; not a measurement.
{"formula": "K2LiInP2", "space_group": "Ibam", "property": "effective masses", "method": {"name": "r²SCAN+rVV10 without spin–orbit coupling or phonons, as the bare bands' conductivity masses, averaged over each edge's carriers at 300 K", "program": "The DFT code and BoltzTraP2 26.3.1", "known_error": "In our tests against HSE06 with spin–orbit coupling, r²SCAN's mean masses were 8% off for the electrons of 12 semiconductors and 13% off for the holes of nine, which were mostly too light."}, "notes": ["A carrier's mass is the harmonic mean over directions.", "The distance to the next band is the least at one k-point, among the states within 0.1 eV of the edge.", "Coordinates of k are in the reciprocal axes of the conventional cell.", "The remaining notes are on the crystal's structure and ground state.", "The gap in r²SCAN+rVV10 is typically 20 to 30% too narrow, by our tests."], "caution": "The crystal's structure or ground state is in some doubt; see the notes after the results.", "values": {"electron_mass_mₑ": 0.47, "electron_masses_by_direction_mₑ": {"along a": 0.39, "along c": 0.48, "along b": 0.59}, "electron_density_of_states_mass_mₑ": 0.44, "effective_density_of_conduction_states_at_300_K_per_cm3": 7.3e+18, "conduction_bottom_at": "Γ", "distance_to_the_next_conduction_band_eV": 0.04, "hole_mass_mₑ": 0.96, "hole_masses_by_direction_mₑ": {"along a": 0.57, "along c": 0.76, "along b": 14}, "hole_density_of_states_mass_mₑ": 1.5, "effective_density_of_valence_states_at_300_K_per_cm3": 4.6e+19, "valence_top_at": "zone-boundary point k = (0, 1, 0)", "distance_to_the_next_valence_band_eV": 0.11}, "structure": {"cell": {"a": 6.238, "b": 14.913, "c": 6.389}, "sites": [["K", "8j", 0.2331, 0.1757, 0], ["Li", "4a", 0, 0, 0.25], ["In", "4b", 0.5, 0, 0.25], ["P", "8j", 0.2397, 0.4035, 0]], "relaxed_in": "r²SCAN+rVV10", "starting_structure": "a calculated one, made by putting other elements into a structure from the Materials Project or the Crystallography Open Database and relaxing it with the learned potential PET-OMat"}, "ground_state": {"method": "r²SCAN+rVV10", "program": "dft", "energy_above_hull_meV_per_atom": 19, "magnetic_order": "none"}, "notes_on_the_results": {"notes": ["The remaining notes are on the crystal's structure and ground state.", "The crystal lies 19 meV per atom above another structure of this formula, one built by analogy with a form of K₂LiInAs₂, in space group Cmce."]}, "run_times": {"this_property": ["r²SCAN+rVV10 single point with band energies, 6 runs (12 atoms, 32 k-points): from 6 s (bands at 40 k-points) to 20 s (bands at 254 k-points) on 16 vCPUs, summing to 78 s.", "BoltzTraP2, band interpolation and Boltzmann transport (12 atoms, 5 bands, 734 irreducible k-points): 19 s on 4 vCPUs (AMD EPYC).", "Together these used 22 vCPU-minutes."]}}